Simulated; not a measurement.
{"formula": "Ba2HoSbO6", "space_group": "Fm-3m", "property": "Seebeck coefficient against doping and temperature", "of": {"carriers": "holes"}, "method": {"name": "Boltzmann equation at a constant relaxation time, on HSE06's bands without spin–orbit coupling, as our own script fitted them to its levels and r²SCAN's", "program": "Our DFT code and BoltzTraP2 26.3.1", "known_error": "In our only tests with gaps over 1 eV in r²SCAN, on three oxides and TiCoSb, whose gaps reach 2.2 eV, it fell short of all 14 measured coefficients, typically by a third. Those tests were with spin–orbit coupling."}, "notes": ["BoltzTraP2 interpolated the bands from 69 k-points that symmetry leaves distinct, and misses further points near the edges by about 1 meV.", "Each mass is that of one parabolic band with as many holes and the same conductivity or Seebeck coefficient.", "While one sign of carrier conducts, the coefficient depends on how the relaxation time changes with energy, and not on its length. The second set of values has scattering in proportion to the density of states, which in doped crystals missed measurements by more, nearly always falling short, and sometimes had the wrong sign.", "Doping only moves the Fermi level in the static crystal's bands, which is crude at 10²¹ per cm³. Phonon drag and polarons are left out, and whether the crystal can be so doped or so heated isn't calculated.", "The remaining notes are on the crystal's structure and ground state.", "Ho is calculated as trivalent, with its 4f electrons held in the core, so their moment and levels are left out. Its PAW file is pslibrary's, regenerated with an added f projector that was set by agreement with VASP.", "The gap in r²SCAN is usually too narrow, but the 4f levels that are left out, above all Pr's and Tb's, can really lie inside a wide gap, and make the real one narrower still.", "The ground state's values with spin–orbit coupling are our DFT code's without it, plus the changes that VASP finds in r²SCAN, since our DFT code can't add it with our PAW files that hold 4f electrons in the core."], "caution": "Some of these results are doubtful; see the notes after them.", "structure": {"cell": {"a": 8.412}, "sites": [["Ba", "8c", 0.25, 0.25, 0.25], ["Ho", "4a", 0, 0, 0], ["Sb", "4b", 0.5, 0.5, 0.5], ["O", "24e", 0.2632, 0, 0]], "relaxed_in": "r²SCAN", "starting_structure": "a calculated one from the Materials Project"}, "values": {"net_doping_per_cm3": [1e+18, 1e+19, 1e+20, 1e+21], "seebeck_coefficient_microvolt_per_K": {"300 K": [744, 545, 348, 161], "600 K": [812, 614, 416, 219], "900 K": [845, 647, 449, 250]}, "seebeck_coefficient_with_scattering_by_density_of_states_microvolt_per_K": {"300 K": [695, 497, 303, 139], "600 K": [788, 590, 393, 201], "900 K": [825, 627, 429, 232]}, "conductivity_over_relaxation_time_1e18_per_ohm_m_s": {"300 K": [0.014, 0.14, 1.4, 13], "600 K": [0.013, 0.13, 1.3, 12], "900 K": [0.012, 0.12, 1.2, 11]}, "fermi_level_below_the_valence_band_top_eV": {"300 K": [-0.16, -0.1, -0.04, 0.04], "600 K": [-0.37, -0.25, -0.13, 0.0], "900 K": [-0.6, -0.42, -0.24, -0.05]}, "conductivity_mass_in_electron_masses": {"300 K": [2.1, 2.1, 2.1, 2.1], "600 K": [2.2, 2.2, 2.2, 2.3], "900 K": [2.4, 2.4, 2.4, 2.5]}, "seebeck_mass_in_electron_masses": {"300 K": [6.9, 6.9, 6.9, 6.8], "600 K": [5.9, 5.9, 5.9, 5.6], "900 K": [5.1, 5.1, 5.1, 4.9]}, "highest_power_factor_over_relaxation_time_1e10_W_per_m_K2_s": {"300 K": 34, "600 K": 59, "900 K": 71}, "doping_at_that_power_factor_per_cm3": {"300 K": 1e+21, "600 K": 1e+21, "900 K": 1e+21}, "seebeck_coefficient_at_that_power_factor_microvolt_per_K": {"300 K": 161, "600 K": 219, "900 K": 250}, "gap_of_these_bands_eV": 5.61}, "ground_state": {"method": "r²SCAN", "program": "our DFT code", "energy_above_hull_meV_per_atom": 0, "magnetic_order_without_4f_moments": "none"}, "notes_on_the_results": {"notes": ["The bands are r²SCAN's, corrected by a fit to HSE06's own levels at 56 k-points. Near the edges the fit misses a point that is left out of it by about 1 meV, on average.", "The bands have a gap of 5.61 eV, against a gap of 4.63 eV in r²SCAN. The 4f electrons of Ho are held in the core. That leaves out their moments, which would scatter the carriers, and their levels, which may lie in the gap and trap them.", "Within 0.3 eV of their top, the valence bands have maxima at Γ (one valley, shared by 3 bands).", "These bands leave out spin–orbit coupling, which our DFT code can't give with the PAW files that we made to hold 4f in the core. It would change the coefficient wherever it splits or moves a band's edge, and may well split the holes', which several bands share. In VASP's r²SCAN, the bands have a gap of 4.61 eV with it, and a gap of 4.61 eV without.", "The highest power factor is sought among the dopings of 10¹⁷ to 10²¹ per cm³ that give the coefficient the carriers' own sign, and leave the Fermi level within 0.5 eV of the gap. At 300, 600 and 900 K it is still rising at one of those limits."]}, "run_times": {"this_property": ["Our DFT code, r²SCAN single point with band energies, 4 runs (10 atoms, 4×4×4 k-mesh): from 6 s (bands at 10 k-points) to 10 s (bands at 63 k-points) on 4 vCPUs (Intel Xeon), summing to 30 s.", "Gaussian-process model of a hybrid's correction to the bands, 3 runs: 1 to 2 s each on 4 vCPUs (Intel Xeon), summing to 4 s.", "Our DFT code, HSE06 single point with band energies, 2 runs (10 atoms, 4×4×4 k-mesh, light settings): 1.9 min (bands at 20 k-points) and 3.2 min (bands at 28 k-points) on 16 vCPUs (AMD EPYC).", "BoltzTraP2, band interpolation and Boltzmann transport (10 atoms, 12 bands, 69 irreducible k-points): 6 s on 4 vCPUs (Intel Xeon).", "BoltzTraP2, band interpolation and search for valleys (10 atoms, 12 bands, 69 irreducible k-points): 2 s on 4 vCPUs (Intel Xeon).", "Together these used 84 vCPU-minutes."]}}